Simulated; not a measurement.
{"formula": "TlPuSn2Cl8", "space_group": "P-1", "property": "orbital make-up of the electronic states", "method": {"name": "r²SCAN+U (U = 1 eV on Pu), with Löwdin's projections of the states", "program": "dft", "known_error": "We haven't tested it with a U on an f shell, and without a U another choice of orbitals often changes a share by 10 to 60% of itself, and typically moves a centre by 0.1 eV, or by 0.3 for an early metal's d and 0.7 for a metal's p."}, "notes": ["The DFT code projects the states on free atoms' orbitals, made orthogonal by Löwdin's method, and our own script averages over energy, so counts and shares are approximate.", "A shell's centre is the mean energy of the middle 80% of its filled states, over all its element's atoms, and its marks are the means around their 10% and 90% points. Its count includes its share of the bonds, so a formally empty shell has one too.", "Energies are from the valence-band top, and states are counted down to −12 eV, or −17 for Tl 6s, Tl 6p, Pu 6d, Sn 5s, Sn 5p and Cl 3p. A shell may have gaps between its marks, so its centre is a mean and needn't be a level. Weight in a distant band can pull a mark far out, and the centre too.", "The U lowers the filled states of the shell that it acts on and raises the empty ones, so these figures depend on its size.", "In reality the 5f states of Pu are much changed by spin–orbit coupling and by correlation, which are left out, so their figures are only a rough guide.", "The shares of the highest filled and the lowest empty state are means over any states that are degenerate with them. Those within 0.3 eV can differ, since a flatter band nearby can outweigh that state.", "The rest of the states lies in shells that aren't named, such as most elements' outer s, or in no orbital, as between the atoms. Most metals' empty p shells aren't projected on, so their neighbours' counts and shares take in part of that weight.", "The d shell of Pu is wide enough to take in part of the neighbours' states, so its weight in the filled states can be too high.", "These states are calculated without spin–orbit coupling, which would split Sn 5p and Tl 6p.", "The remaining notes are on the crystal's structure and ground state.", "With spin–orbit coupling a gap in r²SCAN+U is usually too narrow, so it needn't be nearer the real one than the gap without.", "r²SCAN+U can choose the wrong magnetic order, or give one to a crystal that really has none."], "caution": "The crystal's structure or ground state is in some doubt; see the notes after the results.", "values": {"filled_shells": {"Tl 6s": {"electrons_per_atom": 2.0, "centre_eV": -3.54, "lower_mark_eV": -4.9, "upper_mark_eV": -1.1}, "Tl 6p": {"electrons_per_atom": 0.7, "centre_eV": null, "lower_mark_eV": null, "upper_mark_eV": -1.8}, "Pu 6d": {"electrons_per_atom": 1.7, "centre_eV": null, "lower_mark_eV": null, "upper_mark_eV": -1.9}, "Pu 5f": {"electrons_per_atom": 5.2, "centre_eV": -0.57, "lower_mark_eV": -2.2, "upper_mark_eV": 0.0}, "Sn 5s": {"electrons_per_atom": 1.9, "centre_eV": -4.67, "lower_mark_eV": -7.7, "upper_mark_eV": -0.7}, "Sn 5p": {"electrons_per_atom": 1.3, "centre_eV": null, "lower_mark_eV": null, "upper_mark_eV": -1.2}, "Cl 3p": {"electrons_per_atom": 5.4, "centre_eV": -2.6, "lower_mark_eV": -4.1, "upper_mark_eV": -1.4}}, "shares_within_0.3_eV_of_the_valence_band_top_percent": {"Pu 5f": 85, "Cl 3p": 10, "Sn 5s": 2, "Sn 5p": 1, "Tl 6s": 1, "the rest": 1}, "shares_within_0.3_eV_of_the_conduction_band_bottom_percent": {"Pu 5f": 91, "Cl 3p": 5, "Sn 5p": 1, "the rest": 2}, "shares_of_the_highest_filled_state_percent": {"Pu 5f": 56, "Cl 3p": 27, "Sn 5s": 11, "Sn 5p": 4, "the rest": 1}, "shares_of_the_lowest_empty_state_percent": {"Pu 5f": 91, "Sn 5p": 3, "Cl 3p": 3, "the rest": 2}, "other_spins_edge_below_the_valence_band_top_eV": 0.44, "other_spins_edge_above_the_conduction_band_bottom_eV": 1.37, "top_and_bottom_have_opposite_spins": false}, "structure": {"cell": {"a": 6.207, "b": 6.812, "c": 9.25, "alpha": 85.74, "beta": 87.62, "gamma": 89.23}, "sites": [["Tl", "1a", 0, 0, 0], ["Pu", "1b", 0, 0, 0.5], ["Sn", "2i", 0.5129, 0.4961, 0.2475], ["Cl", "2i", 0.2208, 0.8234, 0.2852], ["Cl", "2i", 0.2554, 0.3352, 0.4598], ["Cl", "2i", 0.2662, 0.8695, 0.7164], ["Cl", "2i", 0.2645, 0.3745, 0.0662]], "relaxed_in": "r²SCAN+U (U = 1 eV on Pu)", "starting_structure": "a calculated one from the Alexandria database"}, "ground_state": {"method": "r²SCAN+U", "program": "dft", "energy_above_hull_meV_per_atom": 45, "magnetic_order": "ferromagnetic", "kind_of_order_is_decided_in_this_method": false}, "notes_on_the_results": {"notes": ["Part of Tl 6p lies far down, among the s bands, which pull its lower mark down to −14.9 eV, and can pull its centre too, which comes out at −5.13 eV, so neither is given as a value.", "Part of Pu 6d lies far down, among the s bands, which pull its lower mark down to −15.0 eV, and can pull its centre too, which comes out at −5.79 eV, so neither is given as a value.", "Part of Sn 5p lies far down, among the s bands, which pull its lower mark down to −14.8 eV, and can pull its centre too, which comes out at −4.60 eV, so neither is given as a value.", "The remaining notes are on the crystal's structure and ground state.", "The ground state's moments on plutonium are the spins alone, without the orbital moments that spin–orbit coupling brings. The real moments on plutonium, and their order, may be quite different, or they may vanish.", "The magnetic order is undecided, since the lowest states are too close to rank with confidence.", "The electrons with a U may settle in several states, and this is the lowest that a search found in this cell."]}, "run_times": {"this_property": ["r²SCAN+U single point with density of states (12 atoms, 48 k-points, 432-point k-mesh for the density of states, spin-polarised): 3.1 min on 16 vCPUs (Intel Xeon)."]}}